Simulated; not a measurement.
{"formula": "KAg2PS4", "space_group": "I-42m", "property": "the gap in a hybrid whose exact exchange follows the crystal's screening at every distance", "method": {"name": "a range-separated dielectric-dependent hybrid, starting from the crystal as relaxed in r²SCAN", "program": "dft", "run_in": "DD-RSH-CAM with spin–orbit coupling", "in_general": "DD-RSH-CAM (Chen et al., 2018, Phys. Rev. Materials 2, 073803) has full exact exchange at short range, and at long range a share 1/ε∞, by r²SCAN. Elements beyond Ni bring spin–orbit coupling, except beside some lanthanides. Zero-point motion is omitted. On 37 semiconductors without O or Cu, at measured cells, its mean error was 0.16 eV, and plain HSE06's 0.22. Many oxides' gaps are 0.5 to 1 eV too wide. The DFT code gives the permittivity, the screening and the levels. Our own scripts fit the range, and find the band edges, taking levels between the k-mesh's points from a like hybrid of shorter range."}, "notes": ["The DFT code calculated the crystal as relaxed in r²SCAN, with no atom moved, and made its orbitals self-consistent in the dielectric-dependent hybrid DD-RSH-CAM. Here its share of exact exchange falls from 100% at short range to 18.7% at long range, and the rest is PBE's. The share is half way down when two electrons are 0.38 Å apart."], "structure": {"cell": {"a": 6.632, "c": 8.247}, "sites": [["K", "2a", 0, 0, 0], ["Ag", "4d", 0, 0.5, 0.25], ["P", "2b", 0, 0, 0.5], ["S", "8i", 0.1813, 0.1813, 0.3601]], "relaxed_in": "r²SCAN", "starting_structure": "a measured one from the Crystallography Open Database"}, "values": {"band_gap_by_DD-RSH-CAM_in_eV": 2.95, "excess_of_the_least_direct_gap_over_the_band_gap_by_DD-RSH-CAM_in_eV": 0.49, "electronic_permittivity_by_r²SCAN": 5.35, "inverse_range_of_the_screening_in_Å⁻¹": 1.27}, "notes_on_the_results": {"notes": ["The share at long range is the inverse of the electronic permittivity, which by perturbation theory in r²SCAN is 5.35, the mean of the principal values 4.90, 5.58 and 5.58.", "The inverse range, μ = 1.27 Å⁻¹, is fitted to the screening, as calculated at 764 wavevectors in the random-phase approximation on r²SCAN's bands.", "Band gap in DD-RSH-CAM, with spin–orbit coupling: 2.95 eV, indirect, from the zone-boundary point k = (0, 0, 1) to Γ. The least direct gap is 3.44 eV, at the zone-boundary point k = (0, 0, 1). Without the coupling the band gap is 2.96 eV. Here k is in the reciprocal axes of the conventional cell."]}, "run_times": {"this_calculation": ["r²SCAN DFPT permittivity and Born charges with their ground state (8 atoms, 5×5×5 k-mesh, 5×5×5 k-mesh for the density and further k-points of its own for the field's response): 19 s on 16 vCPUs (Intel Xeon).", "RPA@r²SCAN dielectric matrix at one q-point with its ground state (8 atoms, 4 k-points, 757 empty bands, 150 eV screening cutoff): 8 s on 16 vCPUs (AMD EPYC).", "DD-RSH-CAM single point (8 atoms, 75 k-points): 35 s on 16 vCPUs (Intel Xeon).", "DD-RSH-CAM's screened stand-in single point with band energies (8 atoms, 75 k-points, bands at 3 k-points): 57 s on 16 vCPUs (AMD EPYC).", "r²SCAN+SOC single point with band energies (8 atoms, 45 k-points, with a search for the band edges over many further k-points): 9 s on 16 vCPUs (AMD EPYC).", "DD-RSH-CAM+SOC single point (8 atoms, 75 k-points): 4.3 min on 16 vCPUs (Intel Xeon).", "DD-RSH-CAM's screened stand-in+SOC single point with band energies (8 atoms, 75 k-points, bands at 1 k-point): 3.2 min on 16 vCPUs (Intel Xeon).", "Together these used 2.6 vCPU-hours."]}}